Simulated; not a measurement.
{"formula": "CaHPO4", "space_group": "P1", "property": "piezoelectric response", "method": {"name": "r²SCAN, from the Berry phases and stresses of strained cells, the Born charges and the vibrations at Γ, at 0 K", "program": "dft", "known_error": "In our tests of r²SCAN on three crystals like wurtzite, d₃₃ was 2 to 20% from the measured one, and a soft crystal's coefficients, or those whose electrons' and atoms' parts largely cancel, can be much further off."}, "notes": ["The H nuclei's zero-point motion is left out, and can change the response greatly where a hydrogen bond is short or a group of atoms turns easily.", "The coefficients are the independent ones of one domain, in Voigt's notation, with x along a and y in the plane of a and b. e is for a held strain, and d for a free crystal. Both change sign in the inverted crystal.", "The remaining notes are on the crystal's structure and ground state.", "The gap in r²SCAN is typically 20 to 30% too narrow, by our tests."], "caution": "Some of these results are doubtful; see the notes after them.", "values": {"largest_longitudinal_e_C_per_m2": 0.37, "largest_longitudinal_d_pC_per_N": 2.8, "largest_shear_d_pC_per_N": 4.8, "size_of_hydrostatic_d_pC_per_N": 2.1, "largest_longitudinal_g_mV_m_per_N": 37.6, "largest_thickness_coupling_k2_percent": 1.2, "largest_shear_thickness_coupling_k2_percent": 1.1, "largest_clamped_film_e31f_C_per_m2": 0.14, "largest_harvesting_figure_GPa": 0.26, "e_C_per_m2": {"e11": 0.09, "e12": -0.02, "e13": -0.08, "e14": 0.02, "e15": 0.02, "e16": -0.03, "e21": 0.01, "e22": 0.01, "e23": -0.07, "e24": 0.16, "e25": 0.0, "e26": -0.04, "e31": 0.03, "e32": 0.12, "e33": 0.35, "e34": -0.01, "e35": -0.02, "e36": -0.05}, "d_pC_per_N": {"d11": 0.8, "d12": -0.2, "d13": -0.7, "d14": 0.6, "d15": 0.8, "d16": -0.6, "d21": 0.1, "d22": 0.4, "d23": -0.5, "d24": 4.5, "d25": 0.3, "d26": -1.0, "d31": -0.4, "d32": 0.1, "d33": 2.4, "d34": -0.1, "d35": -0.7, "d36": -1.1}}, "structure": {"cell": {"a": 6.63, "b": 6.913, "c": 7.003, "alpha": 75.92, "beta": 83.64, "gamma": 88.43}, "sites": [["Ca", "1a", 0, 0, 0], ["Ca", "1a", 0.1229, 0.4108, 0.5453], ["Ca", "1a", 0.395, 0.8995, 0.6055], ["Ca", "1a", 0.7236, 0.5485, 0.939], ["H", "1a", 0.3056, 0.2559, 0.218], ["H", "1a", 0.5622, 0.7005, 0.2961], ["H", "1a", 0.6759, 0.2366, 0.8138], ["H", "1a", 0.8261, 0.1736, 0.3173], ["P", "1a", 0.1833, 0.5012, 0.986], ["P", "1a", 0.5034, 0.9983, 0.0608], ["P", "1a", 0.6124, 0.4059, 0.4768], ["P", "1a", 0.9389, 0.9171, 0.5476], ["O", "1a", 0.0389, 0.6697, 0.0111], ["O", "1a", 0.0494, 0.0586, 0.6408], ["O", "1a", 0.0682, 0.3559, 0.9012], ["O", "1a", 0.0823, 0.7486, 0.5205], ["O", "1a", 0.2293, 0.3877, 0.2053], ["O", "1a", 0.3497, 0.9857, 0.9214], ["O", "1a", 0.3826, 0.5702, 0.8622], ["O", "1a", 0.4075, 0.0442, 0.252], ["O", "1a", 0.444, 0.2551, 0.5583], ["O", "1a", 0.5018, 0.6173, 0.4319], ["O", "1a", 0.6444, 0.816, 0.1], ["O", "1a", 0.6621, 0.177, 0.9615], ["O", "1a", 0.7299, 0.3813, 0.2838], ["O", "1a", 0.7374, 0.8486, 0.6676], ["O", "1a", 0.7601, 0.4045, 0.6313], ["O", "1a", 0.8982, 0.0382, 0.3293]], "relaxed_in": "r²SCAN", "starting_structure": "a calculated one from the Materials Project"}, "ground_state": {"method": "r²SCAN", "program": "dft", "energy_above_hull_meV_per_atom": 0, "magnetic_order": "none"}, "notes_on_the_results": {"notes": ["Elastic constants, with the atoms free and no field: C₁₁ = 155, C₁₂ = 50.4, C₁₃ = 32.2, C₂₂ = 157, C₂₃ = 49.6, C₃₃ = 148, C₄₄ = 37.6, C₅₅ = 28.4 and C₆₆ = 46.7 GPa, among others.", "The longitudinal e is largest in size along (x, y, z) = (−0.11, −0.30, 0.95), at +0.37 C/m². Of that, +0.04 comes from the electrons with the atoms held, and +0.33 from the atoms' shifts.", "A plate's most nearly longitudinal thickness vibration has a coupling k² of up to 1.2%, with the plate's normal along (x, y, z) = (−0.19, −0.27, 0.94). Along it, the static permittivity with the cell held is 8.6, and the stiffness against stretching is 142 GPa. A shear thickness vibration's k² is up to 1.1%, with the normal along (x, y, z) = (0.09, 0.99, −0.13). Its motion is along (x, y, z) = (−0.21, 0.16, 0.97), with an e of 0.17 C/m² in size and a stiffness at zero field of 36.0 GPa. The static permittivity along that normal is 8.6.", "In a film that its substrate holds in the plane, the transverse coefficient e₃₁,f, which is the charge on its faces for a stretch in the plane, is up to 0.14 C/m² in size, with the film's normal along (x, y, z) = (0.31, 0.89, 0.34). With that normal, e₃₁,f is −0.14 C/m² for a stretch along (x, y, z) = (0.01, −0.36, 0.93), against +0.07 for one across that. Of the −0.14, −0.01 comes from the electrons with the atoms held, and −0.13 from the atoms' shifts, to which the vibration at 99 cm⁻¹ (62% O, 23% Ca and 15% P, by kinetic energy) gives −0.09. The harvesting figure e₃₁,f²/ε is up to 0.26 GPa, with the normal along (x, y, z) = (0.29, 0.89, 0.36), where the film's relative permittivity is 8.0.", "In size, the largest longitudinal d is 2.8 pC/N, along (x, y, z) = (−0.16, −0.50, 0.85). The largest voltage coefficient g of a plate with electrodes on its faces, which is d over the free crystal's permittivity, both along its normal, is 37.6 mV m/N, along (x, y, z) = (−0.18, 0.64, 0.75). The largest shear coefficient of any cut is 4.8 pC/N in size, with the field along (x, y, z) = (0.10, 0.99, −0.12), and the shear in a plane that contains the field. The hydrostatic coefficient, which is the polarisation that an equal pressure on all sides gives, is 2.1 pC/N in size.", "Without the outer atoms of its molecular groups or complex anions, the crystal is within 0.2 Å of having an inversion centre. So the effect rests on the orientation that those have here.", "The remaining notes are on the crystal's structure and ground state.", "Learned potentials relaxed some other structures of this formula and put them higher, and DFT didn't calculate them, so one may still be lower."]}, "run_times": {"this_property": ["r²SCAN DFPT Γ-point phonons, permittivity and Born charges with their ground state (28 atoms, 36 k-points, further k-points of its own for the field's response): 2.9 min on 16 vCPUs (Intel Xeon).", "r²SCAN single point with Berry-phase polarisation, 13 runs (28 atoms, 4×4×4 k-mesh): 17 to 34 s each on 16 vCPUs (Intel Xeon), summing to 5.7 min.", "Together these used 2.3 vCPU-hours."]}}